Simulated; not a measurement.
{"formula": "NiMn2O4", "space_group": "Imma", "property": "infrared spectrum", "method": {"name": "r²SCAN+U (U = 2.4 eV on Ni and 1.7 eV on Mn), from the harmonic vibrations at Γ and the Born charges, with those charges from Berry phases, and with the electronic permittivity in HSE06", "program": "dft", "known_error": "In our tests of r²SCAN on 200 measured infrared and Raman lines of 41 crystals, half of the frequencies were within 1.6% and nine in ten within 7%, soft ones worst, but no intensity was compared with a measurement; none of those tests was on a magnet."}, "notes": ["In our tests HSE06's electronic permittivity was 5% below the measured one in MnO, and 7 to 25% below PBEsol+U's in four oxides.", "By symmetry, the optical modes are 5Ag + 2B1g + 4B2g + 4B3g, seen in Raman spectra alone; 8B1u + 6B2u + 6B3u, seen in infrared spectra alone; and 4Au, seen in neither.", "Only a few kinds of bond are examined in naming a mode's motion, so it may also stretch others.", "The lines are at their harmonic, transverse frequencies. Stability away from Γ wasn't calculated. Intensities are areas, averaged over directions and for a mole of the formula as it's written. A relative one has the largest as 100, and is null where symmetry forbids the line. Brackets give the direction of the field that is absorbed. Only the main shares of the kinetic energy are given.", "The remaining notes are on the crystal's structure and ground state.", "In our tests on oxides, the gap in r²SCAN with a U missed measured ones by 0.5 eV on average, and was about as often too wide as too narrow.", "r²SCAN+U can choose the wrong magnetic order, or give one to a crystal that really has none."], "structure": {"cell": {"a": 5.885, "b": 5.921, "c": 8.516}, "sites": [["Ni", "4a", 0, 0, 0], ["Mn", "4c", 0.25, 0.25, 0.25], ["Mn", "4e", 0, 0.25, 0.6149], ["O", "8h", 0, 0.0324, 0.2468], ["O", "8i", 0.2329, 0.25, 0.027]], "relaxed_in": "r²SCAN+U (U = 2.4 eV on Ni and 1.7 eV on Mn)", "starting_structure": "a calculated one from the Materials Project"}, "values": {"infrared_active_lines": 20, "strongest_line_cm-1": 411, "its_intensity_km_per_mol": 1650, "total_intensity_km_per_mol": 4488, "highest_polar_longitudinal_frequency_cm-1": 680, "lines": [{"frequency_cm-1": 160, "symmetry": "B2u (∥ b)", "relative_intensity": 1, "raman_active": false, "kinetic_energy": "Ni 52%, Mn 37%"}, {"frequency_cm-1": 172, "symmetry": "B2u (∥ b)", "relative_intensity": 1, "raman_active": false, "kinetic_energy": "Ni 60%, Mn 29%"}, {"frequency_cm-1": 181, "symmetry": "Au", "relative_intensity": null, "raman_active": false, "kinetic_energy": "Ni 64%, Mn 19%, O 16%"}, {"frequency_cm-1": 184, "symmetry": "B3g", "relative_intensity": null, "raman_active": true, "kinetic_energy": "Mn 91%"}, {"frequency_cm-1": 186, "symmetry": "B2g", "relative_intensity": null, "raman_active": true, "kinetic_energy": "Mn 88%"}, {"frequency_cm-1": 188, "symmetry": "B3u (∥ a)", "relative_intensity": 0, "raman_active": false, "kinetic_energy": "Mn 73%"}, {"frequency_cm-1": 192, "symmetry": "B1u (∥ c)", "relative_intensity": 2, "raman_active": false, "kinetic_energy": "Mn 62%, Ni 25%"}, {"frequency_cm-1": 193, "symmetry": "Ag", "relative_intensity": null, "raman_active": true, "kinetic_energy": "Mn 85%"}, {"frequency_cm-1": 200, "symmetry": "B3u (∥ a)", "relative_intensity": 0, "raman_active": false, "kinetic_energy": "Mn 61%, Ni 22%, O 17%"}, {"frequency_cm-1": 236, "symmetry": "B1u (∥ c)", "relative_intensity": 0, "raman_active": false, "kinetic_energy": "Ni 79%, Mn 16%"}, {"frequency_cm-1": 279, "symmetry": "Au", "relative_intensity": null, "raman_active": false, "kinetic_energy": "Mn 71%, Ni 27%"}, {"frequency_cm-1": 301, "symmetry": "B2u (∥ b)", "relative_intensity": 12, "raman_active": false, "kinetic_energy": "Ni 41%, Mn 38%, O 21%"}, {"frequency_cm-1": 318, "symmetry": "B3g", "relative_intensity": null, "raman_active": true, "kinetic_energy": "O 97%", "motion": "stretches Ni–O"}, {"frequency_cm-1": 340, "symmetry": "B1u (∥ c)", "relative_intensity": 18, "raman_active": false, "kinetic_energy": "Ni 58%, Mn 25%, O 17%", "motion": "stretches Ni–O"}, {"frequency_cm-1": 342, "symmetry": "B1g", "relative_intensity": null, "raman_active": true, "kinetic_energy": "O 100%", "motion": "stretches Ni–O"}, {"frequency_cm-1": 344, "symmetry": "B3u (∥ a)", "relative_intensity": 0, "raman_active": false, "kinetic_energy": "Mn 45%, Ni 34%, O 21%"}, {"frequency_cm-1": 371, "symmetry": "Ag", "relative_intensity": null, "raman_active": true, "kinetic_energy": "O 92%", "motion": "stretches Ni–O"}, {"frequency_cm-1": 402, "symmetry": "B2g", "relative_intensity": null, "raman_active": true, "kinetic_energy": "O 99%"}, {"frequency_cm-1": 403, "symmetry": "B2u (∥ b)", "relative_intensity": 2, "raman_active": false, "kinetic_energy": "O 85%", "motion": "stretches Ni–O"}, {"frequency_cm-1": 406, "symmetry": "B1g", "relative_intensity": null, "raman_active": true, "kinetic_energy": "O 100%", "motion": "stretches Mn–O"}, {"frequency_cm-1": 407, "symmetry": "Au", "relative_intensity": null, "raman_active": false, "kinetic_energy": "O 83%", "motion": "stretches Mn–O and Ni–O"}, {"frequency_cm-1": 411, "symmetry": "B3u (∥ a)", "relative_intensity": 100, "raman_active": false, "kinetic_energy": "O 70%, Mn 29%", "motion": "stretches Mn–O"}, {"frequency_cm-1": 417, "symmetry": "B1u (∥ c)", "relative_intensity": 3, "raman_active": false, "kinetic_energy": "Mn 73%, O 22%"}, {"frequency_cm-1": 443, "symmetry": "B3g", "relative_intensity": null, "raman_active": true, "kinetic_energy": "O 95%", "motion": "stretches Mn–O"}, {"frequency_cm-1": 447, "symmetry": "B2u (∥ b)", "relative_intensity": 14, "raman_active": false, "kinetic_energy": "O 73%, Mn 17%", "motion": "stretches Ni–O"}, {"frequency_cm-1": 458, "symmetry": "B2g", "relative_intensity": null, "raman_active": true, "kinetic_energy": "O 93%", "motion": "stretches Mn–O"}, {"frequency_cm-1": 463, "symmetry": "B1u (∥ c)", "relative_intensity": 10, "raman_active": false, "kinetic_energy": "O 63%, Mn 34%"}, {"frequency_cm-1": 470, "symmetry": "B3u (∥ a)", "relative_intensity": 16, "raman_active": false, "kinetic_energy": "O 66%, Mn 32%", "motion": "stretches Mn–O and Ni–O"}, {"frequency_cm-1": 481, "symmetry": "Au", "relative_intensity": null, "raman_active": false, "kinetic_energy": "O 98%", "motion": "stretches Ni–O and Mn–O"}, {"frequency_cm-1": 490, "symmetry": "Ag", "relative_intensity": null, "raman_active": true, "kinetic_energy": "O 96%", "motion": "stretches Mn–O"}, {"frequency_cm-1": 512, "symmetry": "B1u (∥ c)", "relative_intensity": 37, "raman_active": false, "kinetic_energy": "O 72%, Mn 28%", "motion": "stretches Mn–O"}, {"frequency_cm-1": 529, "symmetry": "B3g", "relative_intensity": null, "raman_active": true, "kinetic_energy": "O 99%", "motion": "stretches Ni–O and Mn–O"}, {"frequency_cm-1": 544, "symmetry": "Ag", "relative_intensity": null, "raman_active": true, "kinetic_energy": "O 98%", "motion": "stretches Mn–O"}, {"frequency_cm-1": 554, "symmetry": "B2u (∥ b)", "relative_intensity": 19, "raman_active": false, "kinetic_energy": "O 72%, Mn 27%", "motion": "stretches Mn–O"}, {"frequency_cm-1": 562, "symmetry": "B1u (∥ c)", "relative_intensity": 15, "raman_active": false, "kinetic_energy": "O 85%", "motion": "stretches Mn–O"}, {"frequency_cm-1": 568, "symmetry": "B2g", "relative_intensity": null, "raman_active": true, "kinetic_energy": "O 95%", "motion": "stretches Mn–O"}, {"frequency_cm-1": 581, "symmetry": "B3u (∥ a)", "relative_intensity": 6, "raman_active": false, "kinetic_energy": "O 84%", "motion": "stretches Mn–O"}, {"frequency_cm-1": 604, "symmetry": "Ag", "relative_intensity": null, "raman_active": true, "kinetic_energy": "O 99%", "motion": "stretches Mn–O"}, {"frequency_cm-1": 610, "symmetry": "B1u (∥ c)", "relative_intensity": 17, "raman_active": false, "kinetic_energy": "O 97%", "motion": "stretches Mn–O"}]}, "ground_state": {"method": "r²SCAN+U", "program": "dft", "energy_above_hull_meV_per_atom": 17, "magnetic_order": "ferrimagnetic"}, "notes_on_the_results": {"notes": ["The Born charges, as means over directions and each element's atoms, are 1.88 for Ni, 2.98 for Mn and −1.96 for O. A line's dipole needn't follow from the mean Born charges, since their principal values run from 0.93 to 2.94 for Ni, from 1.77 to 5.54 for Mn and from −2.90 to −1.29 for O.", "The remaining notes are on the crystal's structure and ground state.", "The crystal lies 17 meV per atom above another structure of this formula, one built by analogy with a form of NiAl₂O₄, in space group P4_122."]}, "run_times": {"this_property": ["r²SCAN+U finite-difference Γ-point phonons with their ground state (14 atoms, 144 k-points, spin-polarised): 4.5 min on 16 vCPUs (Intel Xeon).", "r²SCAN+U single point with Berry-phase polarisation, 16 runs (14 atoms, 7×7×7 k-mesh, spin-polarised): 14 to 93 s each on 16 vCPUs, summing to 13 min.", "HSE06 single point (14 atoms, 72 k-points, spin-polarised): 60 s on 16 vCPUs (Intel Xeon).", "HSE06 DFPT permittivity and Born charges with their ground state (14 atoms, 72 k-points, further k-points of its own for the field's response, spin-polarised): 3.6 min on 32 vCPUs (Intel Xeon).", "Together these used 6.8 vCPU-hours."]}}